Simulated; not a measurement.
{"formula": "C8H13NO2", "space_group": "P2_1", "property": "spin–orbit splittings at the band edges", "method": {"name": "r²SCAN with spin–orbit coupling", "program": "dft", "known_error": "In our tests on 11 semiconductors with no atom heavier than tellurium, r²SCAN's split-off energies were typically 5% under the measured ones (in Carrier and Wei, arXiv:cond-mat/0403409), while its gaps are usually too narrow, and its spin splittings have had only one test against measurement (Sakano et al., arXiv:1205.3005)."}, "notes": ["The bands, and so the gap, were made self-consistent with spin–orbit coupling, with no atom moved.", "Coordinates of k are in the reciprocal axes of the conventional cell.", "The remaining notes are on the crystal's structure and ground state.", "In a crystal of molecules, the gap in r²SCAN+rVV10 was typically 35 to 45% narrower than by G₀W₀ in our tests."], "structure": {"cell": {"a": 4.893, "b": 7.696, "c": 10.579, "beta": 97.34}, "sites": [["C", "2a", 0.0266, 0, 0.0043], ["C", "2a", 0.0744, 0.0476, 0.145], ["C", "2a", 0.1273, 0.2787, 0.4369], ["C", "2a", 0.2465, 0.4184, 0.3603], ["C", "2a", 0.373, 0.0194, 0.2042], ["C", "2a", 0.4311, 0.828, 0.2342], ["C", "2a", 0.4451, 0.1311, 0.3242], ["C", "2a", 0.4556, 0.3243, 0.2928], ["H", "2a", 0.0581, 0.4689, 0.8019], ["H", "2a", 0.0119, 0.1825, 0.1572], ["H", "2a", 0.1066, 0.8709, -0.0123], ["H", "2a", 0.0837, 0.4745, 0.2916], ["H", "2a", 0.1926, 0.5006, 0.0326], ["H", "2a", 0.1322, 0.091, 0.9476], ["H", "2a", 0.1761, 0.0114, 0.4507], ["H", "2a", 0.2966, 0.7816, 0.3018], ["H", "2a", 0.336, 0.526, 0.4189], ["H", "2a", 0.3503, 0.593, 0.6293], ["H", "2a", 0.3556, 0.3058, 0.7241], ["H", "2a", 0.3928, 0.7479, 0.1486], ["H", "2a", 0.4897, 0.5658, 0.8628], ["O", "2a", 0.052, 0.7994, 0.4919], ["O", "2a", 0.3934, 0.8868, 0.7768], ["N", "2a", 0.2437, 0.1255, 0.4144]], "relaxed_in": "r²SCAN+rVV10", "starting_structure": "a measured one from the Crystallography Open Database"}, "values": {"r²SCAN_gap_without_the_coupling_eV": 3.81, "r²SCAN_gap_with_the_coupling_eV": 3.81, "valence_top_at": "Γ", "conduction_bottom_at": "zone-boundary point k = (0.5, 0, 0)", "valence_spin_splitting_meV": 0, "valence_spin_splitting_coefficient_α_eV_Å": "under 0.05", "conduction_spin_splitting_meV": 0, "conduction_spin_splitting_coefficient_α_eV_Å": "under 0.05"}, "ground_state": {"method": "r²SCAN+rVV10", "program": "dft", "energy_above_hull_meV_per_atom": 119, "magnetic_order": "none"}, "notes_on_the_results": {"notes": ["Without the coupling, neither edge is a threefold level that lies clear of the other bands, so no split-off energy is given.", "Spins at the valence edge: the band's two branches lie within 1 meV of each other. Near Γ they have no splitting that is linear in k, or one with a coefficient under 0.05 eV Å.", "Spins at the conduction edge: the band's two branches lie within 1 meV of each other. Near the zone-boundary point k = (0.5, 0, 0) they have no splitting that is linear in k, or one with a coefficient under 0.05 eV Å.", "The remaining notes are on the crystal's structure and ground state.", "Its volume ends 8% smaller than in the measured structure from which it began. The calculation leaves out thermal and zero-point expansion."]}, "run_times": {"this_property": ["r²SCAN single point, 2 runs (48 atoms): 12 s (30 k-points) and 17 s (96 k-points) on 16 vCPUs.", "r²SCAN single point with band energies, 2 runs (48 atoms, 30 k-points): 8 s (bands at 10 k-points) and 20 s (bands at 71 k-points) on 16 vCPUs (AMD EPYC).", "r²SCAN+SOC single point with band energies (48 atoms, 30 k-points, with a search for the band edges over many further k-points): 73 s on 16 vCPUs (AMD EPYC).", "Together these used 35 vCPU-minutes."]}}